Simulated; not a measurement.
{"formula": "CrI2", "space_group": "C2/m", "property": "infrared spectrum", "method": {"name": "r²SCAN+U+rVV10 (U = 1 eV on Cr), from the harmonic vibrations at Γ and the Born charges, with those charges from Berry phases, and with the electronic permittivity in HSE06", "program": "dft", "known_error": "In our tests of r²SCAN on 200 measured infrared and Raman lines of 41 crystals, half of the frequencies were within 1.6% and nine in ten within 7%, soft ones worst, but no intensity was compared with a measurement; none of those tests was on a magnet."}, "notes": ["In our tests HSE06's electronic permittivity was 5% below the measured one in MnO, and 7 to 25% below PBEsol+U's in four oxides.", "Only a few kinds of bond are examined in naming a mode's motion, so it may also stretch others.", "The lines are at their harmonic, transverse frequencies. Stability away from Γ wasn't calculated. Intensities are areas, averaged over directions and for a mole of the formula as it's written. A relative one has the largest as 100, and is null where symmetry forbids the line. Brackets give the direction of the field that is absorbed. Only the main shares of the kinetic energy are given.", "The values leave out spin–orbit coupling.", "The remaining notes are on the crystal's structure and ground state.", "In our tests on five chlorides and bromides, the gap in r²SCAN with a U was up to 1.5 eV too narrow.", "r²SCAN+U+rVV10 can choose the wrong magnetic order, or give one to a crystal that really has none."], "caution": "The crystal's structure or ground state is in some doubt; see the notes after the results.", "structure": {"cell": {"a": 7.546, "b": 3.946, "c": 7.519, "beta": 115.26}, "sites": [["Cr", "2a", 0, 0, 0], ["I", "4i", 0.2662, 0, 0.7567]], "relaxed_in": "r²SCAN+U+rVV10 (U = 1 eV on Cr)", "starting_structure": "a calculated one from the Materials Project"}, "values": {"infrared_active_lines": 3, "strongest_line_cm-1": 209, "its_intensity_km_per_mol": 120, "total_intensity_km_per_mol": 217, "highest_polar_longitudinal_frequency_cm-1": 243, "lines": [{"frequency_cm-1": 54, "symmetry": "Ag", "relative_intensity": null, "raman_active": true, "kinetic_energy": "I 100%"}, {"frequency_cm-1": 77, "symmetry": "Bu (⊥ b)", "relative_intensity": 51, "raman_active": false, "kinetic_energy": "Cr 83%, I 17%", "motion": "stretches Cr–I"}, {"frequency_cm-1": 91, "symmetry": "Bg", "relative_intensity": null, "raman_active": true, "kinetic_energy": "I 100%"}, {"frequency_cm-1": 121, "symmetry": "Ag", "relative_intensity": null, "raman_active": true, "kinetic_energy": "I 100%"}, {"frequency_cm-1": 209, "symmetry": "Au (∥ b)", "relative_intensity": 100, "raman_active": false, "kinetic_energy": "Cr 83%, I 17%", "motion": "stretches Cr–I"}, {"frequency_cm-1": 234, "symmetry": "Bu (⊥ b)", "relative_intensity": 29, "raman_active": false, "kinetic_energy": "Cr 83%, I 17%", "motion": "stretches Cr–I"}]}, "ground_state": {"method": "r²SCAN+U+rVV10", "program": "dft", "energy_above_hull_meV_per_atom": 0, "magnetic_order": "antiferromagnetic"}, "notes_on_the_results": {"notes": ["By symmetry, the optical modes are 2Ag + Bg, seen in Raman spectra alone; and Au + 2Bu, seen in infrared spectra alone.", "The Born charges, as means over directions and each element's atoms, are 1.71 for Cr and −0.85 for I. A line's dipole needn't follow from the mean Born charges, since their principal values run from 1.03 to 2.31 for Cr and from −1.15 to −0.51 for I.", "The remaining notes are on the crystal's structure and ground state.", "The lowest calculated mixture of competing phases rests on the fitted energy of Cr, with which that metal's compounds are usually off by 0.1 eV for each of its atoms, and seldom by over 0.3. Alloys and other metal-rich compounds of Cr are left out in r²SCAN+U+rVV10, and one of them might lower the mixture."]}, "run_times": {"this_property": ["r²SCAN+U+rVV10 finite-difference Γ-point phonons with their ground state (6 atoms, 108 k-points, spin-polarised): 36 s on 16 vCPUs (AMD EPYC).", "r²SCAN+U+rVV10 single point with Berry-phase polarisation, 7 runs (6 atoms, 500 k-points, spin-polarised): 20 to 59 s each on 16 vCPUs, summing to 4.8 min.", "HSE06 single point (6 atoms, 48 k-points, spin-polarised): 2.4 min on 16 vCPUs (Intel Xeon).", "HSE06 DFPT permittivity and Born charges with their ground state (6 atoms, 48 k-points, further k-points of its own for the field's response, spin-polarised): 6.4 min on 32 vCPUs (Intel Xeon).", "Together these used 5.5 vCPU-hours."]}}